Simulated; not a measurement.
{"property": "capture of carriers at a defect's level", "host": "silicon", "formula": "Si", "space_group": "Fd-3m", "defect": "Au on a site of Si next to Sb on a site of Si", "symbol": "Au_Si–Sb_Si", "level": "(0/-1)", "series": ["Capture at the levels of Au_Si–Sb_Si in silicon", "Capture at the (0/-1) level of Au_Si in silicon, alone and with a neighbouring defect", "Capture at the (0/-1) level of Sb_Si in silicon, alone and with a neighbouring defect"], "method": "Every value is calculated by DFT, and not measured, in our plane-wave PAW DFT code. Each is under its method's name: the screened hybrid HSE06; DD-r²SCAN, which is r²SCAN with a share of 1/ε∞ = 0.089 of unscreened exact exchange; the middle-range hybrid HISS; or plain r²SCAN, whose gap is too narrow. The cell has 216 sites, on r²SCAN's lattice, with a shifted 2×2×2 k-mesh and smooth cutoffs centred on 330 eV (HSE06 and HISS) and 420 eV (DD-r²SCAN and r²SCAN). Each charge's start came from a search of many sites, shapes and spins in r²SCAN and HSE06, on an earlier build. HSE06 relaxed those starts. To find two states that a downhill path joins, one charge's structure is then given the other charge and relaxed. Each method relaxed both states at those spins, and followed each along the line through the minima, with closed shells kept unpolarised. Lower electronic states were searched for at both minima's structures, and not at the other points. The points take a looser SCF tolerance than the default, which moved a test's energy by under 0.2 meV. Where the carrier leaves its orbital on the defect, the difference of the two curves is extended as a straight line. Levels have Kumagai and Oba's correction (Phys. Rev. B 89, 195205), and count from that method's own band edges. Cross-sections follow Alkauskas, Yan and Van de Walle (Phys. Rev. B 90, 075202), on each method's anharmonic curves. All take HSE06's electron–phonon coupling with the bands within 26 meV of the edge, uncorrected for the cell's charge, and a point charge's Sommerfeld factor at HSE06's harmonic mean mass. That analysis is by our own code. There is no spin–orbit coupling, dispersion term, vibrational entropy or narrowing of the gap by vibrations.", "lab_check": {"result": "This kind missed most of the marks that were set before it was compared with measurements. Only its levels passed. The figures are HSE06's, mostly for Si, Ge and GaN, and no gate oxide or silicon nitride was checked.", "levels": "Passed in HSE06 and DD-r²SCAN, and missed in the other two. 55 of 57 were found, and missed by 0.13 eV on average (10% of the gap), and by up to 0.67. DD-r²SCAN's missed by 0.13, HISS's by 0.18 and r²SCAN's by 0.28. Differences within a host missed by 0.14 eV, which is 90% of their mean size, though those over 0.2 eV had the right sign in 93% of pairs. The only three in oxides (Ga₂O₃ and ZnO) were all about 0.4 eV too shallow (34 to 71% of their depth). HSE06's gaps of GaN and AlN are 8% too narrow, and the other hybrids' 5 to 16% too wide. Oxides' gaps may be further off.", "relaxation_energies": "Missed. 20 were too large by 0.17 eV on average (53% of the measured mean), as an offset and not a factor, and the other hybrids' were larger still. In GaN about 0.07 eV of that comes from how the measured ones are defined. Changes within a host were good to 28%, and those over 0.1 eV had the right sign in 96% of pairs. Ten phonon energies were 37% too low, largely as they leave out the ions beyond the cell.", "light": "Missed. All 16 energies were too low, by 0.45 eV on average (17%; DD-r²SCAN's missed by 12% and HISS's by 11%) and by up to 1.3 in ZnO, though changes over 0.2 eV within a host all had the right sign. Ten widths in GaN were within 11% on average, but their order was unreliable.", "cross_sections": "Missed badly. 30 of 44 got a value. The 16 that release under three times their relaxation energy were off by a median factor of 10, and by up to 10⁵. The other 14 were off by a median factor of about 6,000, and by up to 10¹⁰ or more, nearly all too low, as were all 7 at attractive centres.", "barriers": "Missed. The cross-sections' own had a value for only 11, which missed by 0.02 eV on average, or as much as their size. Of the 16 classical barriers on the curves, 8 were under 0.1 eV, and the rest were 0.12 to 2.3 eV. So a high barrier or a small cross-section here doesn't show that the real capture is slow."}, "known_error": "A random sample, of 69 levels of 25 defects, was repeated in HSE06 in a cell about twice as large, at one k-point. In gaps over 2 eV the levels moved by 0.3% of the gap on average, the relaxation energies by 1.5% of their mean and the barriers by 5% of theirs. In narrower gaps those were 1.3%, 7% and 27%, the last mostly in a few cases. Cross-sections typically moved under twofold, but at worst by over 10⁵ (in Ge). By the later, fuller set of those repeats, about one in nine distances between the minima, and one in seven Huang–Rhys factors, moved by 10% or more. Searching 26 crossings in all coordinates changed their barriers by about 20% of their mean, and lowered 5 by over 0.1 eV. In a small cell, VASP's HSE06 repeated 172 sums of the two relaxation energies to 0.3% of their mean in the wider gaps, and to 0.5% in the narrower. In one more it ended in another electronic state, and was 55% higher. A barrier that rests on an extended curve is rough. Searching 61 defects again, with three times the random moves, found a lower state at 7 of their 183 stable charges (4%).", "definitions": "Q is the mass-weighted distance along the straight line from the higher charge's minimum (x = 0) to the lower's (x = 1). A charge's relaxation energy is its energy at the other's structure above its own minimum. Its phonon energy is from the cell's curvature along Q about that minimum, and its Huang–Rhys factor counts the phonons in its relaxation. A barrier on the curves is the least classical energy at which the two states meet, with the carrier at its band's edge. Tunnelling or a crossing off the line can make a real activation energy far lower, and a repulsive centre's field adds to it. Marcus's is (released − λ)²/4λ, for the mean relaxation energy λ, where the two are within twofold. A capture is inverted if it releases more than the final charge's relaxation energy. Light's energies are vertical ones, between the level and that band's edge. They're given where they lie in the gap and both charges keep the carrier on the defect, and don't show that it glows. A width is at half height, for a Gaussian. It takes one vibration along the line for all those in the cell, and so is narrower than they would give wherever soft and stiff ones both take part. A cross-section is for direct capture by many phonons alone, into one final structure, and is the coefficient over √(3kT/m), with the density-of-states mass. It leaves out capture through excited or hydrogen-like states, other vibrations, Auger capture and light, so a real one can be far larger. The carrier is taken to be in its band, though many oxides trap holes by themselves. A host's atom between the sites, with an empty site beside it, has sometimes just swung aside by about 1 Å, with its bonds whole. A small v is a vacancy.", "notes_with_values_in_HSE06_unless_they_name_another_method": ["Some of these results are doubtful; see the notes after them."], "band_gap_eV": {"HSE06": 1.14, "DD-r²SCAN": 1.15, "HISS": 1.42, "r²SCAN": 0.77}, "level_above_valence_band_eV": {"HSE06": 0.76, "DD-r²SCAN": 0.77, "HISS": 0.96, "r²SCAN": 0.58}, "distance_between_the_minima_u½Å": {"HSE06": 2.84, "DD-r²SCAN": 2.7, "HISS": 2.66, "r²SCAN": 2.59}, "longest_move_of_an_atom_Å": {"HSE06": 0.15, "DD-r²SCAN": 0.14, "HISS": 0.14, "r²SCAN": 0.13}, "states": [{"charge": 0, "net_spin_μB": 2, "structure_in_HSE06": "One Sb lies on a 4-fold site of Si, with 3 Si at 2.53 Å and 1 Au at 2.62 Å. One Au lies on a 4-fold site of Si, with 3 Si at 2.40 Å and 1 Sb at 2.62 Å. Those two atoms are 2.62 Å apart.", "relaxation_energy_eV": {"HSE06": 0.17, "DD-r²SCAN": 0.16, "HISS": 0.18, "r²SCAN": 0.13}, "phonon_energy_meV": {"HSE06": 13, "DD-r²SCAN": 14, "HISS": 15, "r²SCAN": 13}, "Huang_Rhys_factor": {"HSE06": 12.0, "DD-r²SCAN": 11.0, "HISS": 12.0, "r²SCAN": 10.0}}, {"charge": -1, "net_spin_μB": 1, "structure_in_HSE06": "One Sb lies on a 4-fold site of Si, with 3 Si at 2.53 Å and 1 Au at 2.64 Å. One Au lies 0.31 Å from a 4-fold site of Si, with 3 Si at 2.35 to 2.39 Å and 1 Sb at 2.64 Å. Those two atoms are 2.64 Å apart.", "relaxation_is_a_rough_one_from_an_extended_curve_in": "r²SCAN", "relaxation_energy_eV": {"HSE06": 0.15, "DD-r²SCAN": 0.15, "HISS": 0.16, "r²SCAN": 0.13}, "phonon_energy_meV": {"HSE06": 13, "DD-r²SCAN": 13, "HISS": 14, "r²SCAN": 13}, "Huang_Rhys_factor": {"HSE06": 12.0, "DD-r²SCAN": 11.0, "HISS": 12.0, "r²SCAN": 10.0}}], "electron_capture": {"reaction": "Au_Si–Sb_Si(0) + e⁻ → Au_Si–Sb_Si(-1)", "centre": "neutral", "energy_released_eV": {"HSE06": 0.38, "DD-r²SCAN": 0.38, "HISS": 0.46, "r²SCAN": 0.2}, "barrier_rests_on_an_extended_curve_in": "HSE06, DD-r²SCAN, HISS and r²SCAN", "barrier_on_the_curves_eV": {"HSE06": 0.09, "DD-r²SCAN": 0.11, "HISS": 0.15, "r²SCAN": 0.01}, "Marcus's_barrier_eV": {"HSE06": 0.07, "DD-r²SCAN": 0.08, "HISS": 0.12, "r²SCAN": 0.01}, "emitted_light_eV": {"HSE06": 0.22, "DD-r²SCAN": 0.23, "HISS": 0.3}, "its_width_at_0_K_eV": {"HSE06": 0.1, "DD-r²SCAN": 0.1, "HISS": 0.11}, "absorbed_light_that_frees_the_carrier_eV": {"HSE06": 0.54, "DD-r²SCAN": 0.54, "HISS": 0.64, "r²SCAN": 0.33}, "direct_multiphonon_cross_section_at_300_K_cm²": {"HSE06": 4.1e-17, "DD-r²SCAN": 2.7e-17, "HISS": 5.5e-18, "r²SCAN": 4.1e-16}, "its_range_among_the_hybrids_in_decades": 0.9, "in_HSE06": {"coupling_eV_per_u½Å": 0.0024, "coupling_taken_at": "Au_Si–Sb_Si(-1)", "Sommerfeld_factor_at_300_K": 1.0, "coefficient_at_300_K_cm³_per_s": 8.5e-10, "cross_section_cm²": {"150 K": 6.4e-18, "450 K": 8.1e-17}, "its_activation_energy_near_300_K_eV": 0.05}}, "hole_capture": {"reaction": "Au_Si–Sb_Si(-1) + h⁺ → Au_Si–Sb_Si(0)", "centre": "attractive", "energy_released_eV": {"HSE06": 0.76, "DD-r²SCAN": 0.77, "HISS": 0.96, "r²SCAN": 0.58}, "barrier_rests_on_an_extended_curve_in": "HSE06, DD-r²SCAN, HISS and r²SCAN", "barrier_on_the_curves_eV": {"HSE06": 0.54, "DD-r²SCAN": 0.6, "HISS": 0.8, "r²SCAN": 0.44}, "Marcus's_barrier_eV": {"HSE06": 0.57, "DD-r²SCAN": 0.62, "HISS": 0.89, "r²SCAN": 0.38}, "emitted_light_eV": {"HSE06": 0.6, "DD-r²SCAN": 0.61, "HISS": 0.78, "r²SCAN": 0.44}, "its_width_at_0_K_eV": {"HSE06": 0.11, "DD-r²SCAN": 0.11, "HISS": 0.12, "r²SCAN": 0.09}, "absorbed_light_that_frees_the_carrier_eV": {"HSE06": 0.92, "DD-r²SCAN": 0.92, "HISS": 1.12}, "doubts_on_the_cross_section": "In HSE06 the capture releases over three times its relaxation energy, where one vibration gives far too little, and other routes usually take over. The coupling is that of one of several orbitals of nearly the same energy, so the carrier's own may differ. An attractive centre often captures much faster through its hydrogen-like states.", "direct_multiphonon_cross_section_at_300_K_cm²": {"HSE06": 4.9e-21, "DD-r²SCAN": 1e-21, "HISS": 2.3e-24, "r²SCAN": 1.8e-19}, "its_range_among_the_hybrids_in_decades": 3.3, "in_HSE06": {"coupling_eV_per_u½Å": 0.01, "coupling_taken_at": "Au_Si–Sb_Si(0)", "Sommerfeld_factor_at_300_K": 6.9, "coefficient_at_300_K_cm³_per_s": 7.6e-14, "cross_section_cm²": {"150 K": "under 1e-24", "450 K": 5.7e-19}, "its_activation_energy_near_300_K_eV": 0.34}}, "agreement_between_methods": {"the_level_lies": {"in the gap's upper half": "HSE06, DD-r²SCAN, HISS and r²SCAN"}, "the_lower_barrier_on_the_curves_is": {"the electron's": "HSE06, DD-r²SCAN, HISS and r²SCAN"}, "the_electron's_capture_is": {"inverted": "HSE06, DD-r²SCAN, HISS and r²SCAN"}, "the_hole's_capture_is": {"inverted": "HSE06, DD-r²SCAN, HISS and r²SCAN"}, "range_of_λ_among_the_hybrids_as_percent_of_its_mean": 13}, "atoms_in_HSE06": {"orbital_that_takes_the_carrier": "By Löwdin's projections at x = 0.5 and one k-point, which can make like atoms differ, it has 24% on Si2 (mostly p), 24% on Si3 (mostly p) and 10% on Au1 (mostly d), and 12% on the half of the atoms that is furthest from the defect.", "bonds_and_near_distances_that_change_most_Å_from_0_to_-1": ["Si2–Au1 2.396 → 2.351", "Si3–Au1 2.396 → 2.351", "Si7–Si2 2.350 → 2.309", "Si8–Si3 2.350 → 2.309", "Si9–Si7 2.361 → 2.331", "Si8–Si10 2.361 → 2.332"], "columns": "atom | place at x = 0, in Å from the defect's middle | move to x = 1, in Å | moments at x = 0 and 1, in μB", "nearest_atoms": ["Sb1 | -0.76 0.76 -0.76 | 0.05 -0.05 0.05 | 0.03 0.02", "Au1 | 0.76 -0.76 0.76 | 0.02 -0.01 0.15 | 0.40 0.21", "Si1 | 2.10 -2.10 -0.71 | -0.05 0.05 0.04 | 0.21 0.19", "Si2 | 2.10 0.71 2.10 | 0.06 0.06 -0.08 | 0.21 0.06", "Si3 | -0.71 -2.10 2.10 | -0.05 -0.06 -0.08 | 0.21 0.06", "Si4 | -2.21 2.21 0.72 | 0.02 -0.02 -0.01 | 0.01 0.01", "Si5 | -2.21 -0.72 -2.21 | 0.02 0.01 0.02 | 0.01 0.00", "Si6 | 0.72 2.21 -2.21 | -0.01 -0.02 0.02 | 0.01 0.00", "Si7 | 3.37 2.06 0.66 | 0.06 0.07 0.00 | 0.05 0.00", "Si8 | -2.06 -3.37 0.66 | -0.07 -0.06 0.00 | 0.05 0.00", "Si9 | 4.74 3.44 2.01 | 0.04 0.04 0.00 | 0.03 0.00", "Si10 | -3.44 -4.74 2.01 | -0.04 -0.04 0.00 | 0.03 0.00"]}, "curves_in_HSE06": {"columns": "x | Q in u½Å | the cell's energy in eV above its own minimum, of Au_Si–Sb_Si(0) | of Au_Si–Sb_Si(-1). Brackets mark a point that the curve leaves out, as one charge's electrons are changing their state there or before it, and a dash one that wasn't obtained.", "points": ["-3.95 | -11.19 | 2.560 | –", "-2.83 | -8.02 | 1.380 | –", "-1.84 | -5.21 | 0.596 | –", "-0.90 | -2.56 | 0.144 | (0.289)", "0.00 | 0.00 | 0.000 | 0.152", "0.25 | 0.71 | 0.011 | 0.086", "0.50 | 1.42 | 0.043 | 0.038", "0.75 | 2.13 | 0.096 | 0.009", "1.00 | 2.84 | 0.167 | 0.000", "1.95 | 5.53 | (0.453) | 0.142", "2.95 | 8.37 | – | 0.607", "3.94 | 11.18 | – | 1.410", "4.96 | 14.08 | – | 2.603"]}, "host_crystal": {"primitive_cell_Å": ["0.0000 2.7221 -2.7221", "-2.7221 -2.7221 0.0000", "0.0000 2.7221 2.7221"], "supercell_matrix": [[-3, -6, -3], [-3, 0, 3], [-3, 0, -3]], "nearest_image_Å": 16.3, "means_over_directions_in_HSE06": {"optical_permittivity": 11.22, "static_permittivity": 11.2}, "masses_of_one_band_and_valley_in_HSE06": {"electron": {"density_of_states": 0.32, "harmonic_mean": 0.26}, "hole": {"density_of_states": 0.57, "harmonic_mean": 0.22}}}, "notes_on_the_results": {"notes_with_values_in_HSE06_unless_they_name_another_method": ["Au_Si–Sb_Si(0) has parallel spins that are shared among several atoms, which a hybrid's single determinant may favour too much.", "In the search for starts Au_Si–Sb_Si(0) had another spin within 0.1 eV, so its spin is undecided."]}, "run_times": ["HSE06 relaxation and search for lower electronic states in our DFT code, 3 runs (216 atoms): 41 to 65 s each on one H200.", "HSE06 in our DFT code: both charges' relaxations, the points of both curves, and the searches for lower electronic states (216 atoms): 294 s on one H200.", "HSE06 relaxation of the perfect supercell, and band edges in the primitive cell, in our DFT code (216 atoms): 14 s on one H100.", "HSE06 electron–phonon couplings with the band edges in our DFT code (216 atoms): 311 s on one H100.", "DD-r²SCAN in our DFT code: both charges' relaxations, the points of both curves, and the searches for lower electronic states (216 atoms): 575 s on one H200.", "DD-r²SCAN relaxation of the perfect supercell, and band edges in the primitive cell, in our DFT code (216 atoms): 18 s on one H100.", "HISS in our DFT code: both charges' relaxations, the points of both curves, and the searches for lower electronic states (216 atoms): 369 s on one H200.", "HISS relaxation of the perfect supercell, and band edges in the primitive cell, in our DFT code (216 atoms): 37 s on one H200.", "r²SCAN in our DFT code: both charges' relaxations, the points of both curves, and the searches for lower electronic states (216 atoms): 3,411 s on 32 vCPUs (AMD EPYC).", "r²SCAN relaxation of the perfect supercell, and band edges in the primitive cell, in our DFT code (216 atoms): 38 s on 32 vCPUs (AMD EPYC)."]}